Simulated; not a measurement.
{"material": "amorphous Sn₅₀In₃₀Ge₂₀ oxide", "nominal_atomic_percent": {"Ge": 7.02, "In": 10.53, "O": 64.91, "Sn": 17.54}, "how_its_cells_were_made": "The learned potential PET-MAD-S 1.6 cooled 6 melts of about 98 atoms (starting temperature 3400 to 3800 K) at 76 to 84 K/ps, with its pressure corrected to DFT's, to 45% of their starting temperature, and then to 300 K in a few ps. VASP, in r²SCAN+rVV10 without spin, then relaxed each glass's atoms and volume at 0 K. Springs kept the hot anions from pairing. So fast a quench leaves more disorder than a real glass has, and the composition may really crystallise or unmix.", "cell": "Number 5 of 6. One cell's values scatter about the glass's.", "atoms_in_the_cell": {"Ge": 6, "In": 12, "O": 66, "Sn": 18}, "structure": {"method": "A learned potential's quench, last relaxed in r²SCAN+rVV10 by our DFT code.", "cubic_cell_side_angstrom": 10.84, "positions_angstrom": {"Ge": [[3.25, 0.1, 2.59], [5.53, 4.31, 1.78], [4.29, 2.7, 4.27], [7.14, 6.91, 7.48], [0.73, 10.63, 4.82], [10.44, 2.22, 10.14]], "In": [[6.18, 6.18, 4.37], [0.64, 2.0, 7.14], [5.59, 10.78, 9.31], [10.47, 7.93, 9.35], [4.21, 7.7, 7.22], [10.76, 5.26, 0.96], [8.51, 3.58, 2.19], [9.6, 4.89, 8.29], [4.34, 3.05, 7.68], [0.03, 7.6, 6.25], [6.31, 10.41, 6.12], [2.94, 5.71, 1.79]], "O": [[9.16, 9.51, 9.84], [0.22, 0.76, 8.92], [4.0, 3.96, 0.97], [3.0, 0.56, 9.76], [6.83, 7.82, 3.35], [7.95, 4.57, 9.62], [5.05, 3.45, 5.65], [7.31, 10.56, 8.0], [10.19, 0.63, 0.51], [9.75, 0.96, 6.46], [6.7, 5.57, 1.31], [1.67, 5.87, 0.01], [6.92, 10.17, 2.13], [2.46, 9.95, 1.21], [1.36, 8.95, 9.99], [3.89, 9.4, 8.46], [4.1, 7.33, 1.01], [9.96, 3.13, 3.91], [6.44, 3.24, 7.89], [2.18, 1.54, 2.3], [4.37, 9.39, 2.97], [9.07, 4.11, 6.38], [7.95, 10.12, 4.83], [9.58, 6.46, 10.53], [0.48, 5.53, 5.39], [6.6, 5.61, 6.39], [7.19, 1.71, 5.45], [8.99, 6.99, 5.02], [5.21, 2.05, 9.76], [10.2, 9.01, 7.59], [2.97, 4.93, 7.04], [9.78, 3.43, 0.48], [2.81, 3.72, 4.29], [4.41, 0.98, 1.37], [9.56, 8.97, 2.06], [2.17, 7.61, 6.06], [8.07, 1.62, 2.71], [4.12, 0.98, 4.14], [1.3, 2.18, 0.03], [1.21, 1.66, 5.1], [6.3, 8.23, 6.69], [3.39, 6.96, 9.01], [8.82, 6.79, 7.84], [3.24, 3.77, 9.34], [5.55, 2.89, 2.99], [0.22, 3.47, 8.74], [7.54, 4.47, 4.17], [6.75, 3.1, 0.91], [1.26, 4.4, 2.33], [10.45, 0.49, 3.59], [8.89, 1.93, 9.13], [4.34, 6.79, 5.24], [0.49, 6.28, 8.2], [6.31, 6.8, 9.02], [7.2, 0.7, 10.81], [2.11, 10.05, 3.83], [4.78, 5.36, 3.01], [5.06, 9.46, 10.81], [2.33, 6.81, 3.5], [9.41, 5.46, 2.55], [10.62, 9.05, 4.75], [5.02, 0.78, 7.32], [7.35, 8.16, 0.53], [2.68, 1.91, 7.27], [1.38, 10.37, 6.49], [4.2, 9.54, 5.82]], "Sn": [[1.09, 2.72, 3.41], [8.77, 8.6, 3.81], [9.28, 10.72, 8.17], [8.86, 1.14, 4.56], [2.52, 5.63, 5.22], [3.32, 8.55, 10.38], [3.22, 8.44, 4.38], [3.37, 2.3, 10.76], [2.16, 5.37, 8.9], [6.32, 1.22, 1.82], [7.55, 6.37, 10.54], [9.55, 5.09, 4.57], [7.1, 3.61, 6.06], [8.56, 10.09, 0.77], [7.14, 2.72, 9.72], [5.74, 8.51, 1.69], [1.25, 0.04, 10.73], [3.19, 10.82, 7.16]]}}, "density": {"method": "The volume that VASP's r²SCAN+rVV10 gave after the learned potential's quench.", "known_error": "It was 4% from the measured density (root mean square) in 45 oxide glasses and dense films.", "g_per_cm3": 6.53}, "thermal_conductivity": {"method": "Calculated by the harmonic theory of Allen and Feldman, in r²SCAN+rVV10 without spin, by our plane-wave PAW DFT code. That relaxed the cell's atoms again at its volume, to 0.003 eV/Å, and found its force constants by perturbation theory, at 500 eV and Γ. They were interpolated to 4×4×4 wavevectors, with the long-ranged forces of the Born charges. A mode's diffusivity sums its couplings to the others by the heat flux, and we gave that sum's delta function a Gaussian's standard deviation of 1.1 meV, which is four spacings of the lower half of the modes. The modes have Bose–Einstein statistics, and the structure is frozen at every temperature. Anharmonicity, the long free paths of sound waves, any electrons' heat and a film's interfaces are left out.", "known_error": "It usually reads low, and it failed its check on films. For about 55 bulk oxide glasses at room temperature, it gave a median 0.8 of the measured value, and 0.65 to 1.1 for eight in ten. About a quarter of those were measured as diffusivities, which we multiplied by our own heat capacities. For 19 oxide and nitride films the median was 0.8 too, but that range was 0.5 to 1.6, and it predicted the changes between one laboratory's films no better than assuming none. In–Zn and In–Ga–Zn oxides read 0.45 to 0.75, and no oxide of Hf or Zr could be checked. Other temperatures are nearly unchecked, and the cold values can be much lower still, as Si₃N₄'s was at 100 K.", "at_300_k_w_per_m_k": 0.817, "along_x_y_and_z_at_300_k_w_per_m_k": [0.846, 0.81, 0.793], "by_temperature_w_per_m_k": {"100 K": 0.439, "150 K": 0.588, "200 K": 0.692, "250 K": 0.765, "300 K": 0.817, "400 K": 0.88, "500 K": 0.915, "600 K": 0.935}}, "dielectric_response": {"method": "Perturbation theory in r²SCAN+rVV10 by our DFT code, on a shifted 2×2×2 mesh, with the ions' part from the harmonic modes at Γ. One soft mode can dominate that part in a cell.", "known_error": "These weren't themselves checked against measurements. In 356 oxide cells both constants were a median 2% above those of a method in VASP, whose static constant erred by about 25% against measured oxides. That one was 1.6 to 1.8 times too high for five of nine films with much La or Zr, and only 0.4 to 0.6 of the four highest measured constants, those of Nb₂O₅, SrTa₂O₆, LaLuO₃ and a bismuth borate.", "electronic_dielectric_constant": 4.27, "static_dielectric_constant": 15.6, "mean_born_charges_e": {"Ge": 3.73, "In": 3.4, "O": -2.08, "Sn": 4.13}}, "run_times": ["r²SCAN+rVV10 relaxation, perturbation theory with a field and Allen–Feldman sums in our DFT code (102 atoms): 775 s on 16 vCPUs (AMD EPYC)."]}